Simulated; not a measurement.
{"formula": "Zr6IrPd5", "space_group": "Immm", "property": "plasma frequency and Fermi velocity", "method": {"name": "r²SCAN", "program": "The DFT code and BoltzTraP2 26.3.1", "known_error": "In our tests on 28 metals, its plasma frequencies missed the measured ones by 13% in the median and were mostly too high, most of all in the magnets Fe and FeSn, at 1.7 and 2.6 times the measured."}, "notes": ["BoltzTraP2 interpolated the bands from 8410 irreducible k-points. The sums over the Fermi surface are at 300 K, without spin–orbit coupling. The plasma frequency is Drude's, unscreened. All electrons are taken to have one mean free path λ, which isn't calculated. Correlations that make electrons heavier are left out."], "values": {"plasma_frequency_eV": 4.03, "rms_fermi_velocity_1e5_m_per_s": 3.49, "resistivity_times_mean_free_path_1e-16_ohm_m2": 11.5, "lowest_plasma_frequency_eV": 3.27, "highest_plasma_frequency_eV": 4.6, "resistivity_times_mean_free_path_along_best_axis_1e-16_ohm_m2": 8.71, "resistivity_times_mean_free_path_along_worst_axis_1e-16_ohm_m2": 17.3}, "structure": {"cell": {"a": 4.618, "b": 6.613, "c": 14.57}, "sites": [["Zr", "4g", 0, 0.2404, 0], ["Zr", "8l", 0, 0.2549, 0.3413], ["Ir", "2b", 0, 0.5, 0.5], ["Pd", "2c", 0.5, 0.5, 0], ["Pd", "4i", 0, 0, 0.1886], ["Pd", "4j", 0.5, 0, 0.3225]], "relaxed_in": "r²SCAN", "starting_structure": "a calculated one from the Alexandria database"}, "ground_state": {"method": "r²SCAN", "program": "dft", "energy_above_hull_meV_per_atom": 85, "magnetic_order": "none"}, "notes_on_the_results": {"notes": ["The plasma frequency is 4.60 eV along b, 4.11 along a and 3.27 along c, with a root mean square of 4.03. On their own k-mesh, these sums have 0.95 states per eV and atom at the Fermi level.", "The resistivity times λ is 8.71 × 10⁻¹⁶ Ω m² along b, 11.2 along a and 17.3 along c, with a harmonic mean of 11.5."]}, "run_times": {"this_property": ["r²SCAN single point with band energies, 24 runs (12 atoms, 192 k-points): from 13 s (bands at 65 k-points) to 78 s (bands at 841 k-points) on 16 vCPUs, summing to 18 min.", "BoltzTraP2, band interpolation and Boltzmann transport, 5 runs (12 atoms, 10 bands): from 4 s (65 irreducible k-points) to 75 s (2,800 irreducible k-points) on 4 vCPUs (AMD EPYC), summing to 1.7 min.", "BoltzTraP2, band interpolation and Boltzmann transport (12 atoms, 10 bands, 8,410 irreducible k-points): 5.3 min on 32 vCPUs (AMD EPYC).", "Together these used 7.7 vCPU-hours."]}}